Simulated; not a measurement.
{"formula": "Fe2O3", "space_group": "R-3c", "property": "relaxed structure and ground state", "method": {"name": "revPBE+D3", "program": "dft", "in_general": "The crystal is relaxed with density functional theory in a plane-wave PAW code, using revPBE+D3, with spin. That is revPBE, a GGA functional, with the D3(BJ) correction for dispersion forces. DFT starts from a learned potential's guess (PET-MAD or PET-OMat) where that lies near the starting structure, and from the starting structure too where the guess goes far. A few collinear magnetic orders are tried wherever a moment survives, and the relaxation keeps the starting symmetry unless such an order lowers it. All this is at 0 K, for perfectly ordered crystals, without zero-point energy, spin–orbit coupling or a Hubbard U."}, "caution": "Some of these results are doubtful; see the notes after them.", "values": {"volume_Å3_per_atom": 9.98, "density_g_per_cm3": 5.31, "formation_energy_eV_per_atom": -1.209, "band_gap_eV": 0.62, "least_direct_gap_eV": 0.63, "magnetic_order": "antiferromagnetic", "net_spin_moment_μB_per_formula_unit": 0.0, "largest_atomic_spin_moment_μB": 3.35}, "structure": {"cell": {"a": 5.003, "c": 13.816}, "sites": [["Fe", "12c", 0, 0, 0.1439], ["O", "18e", 0.3098, 0, 0.25]], "relaxed_in": "revPBE+D3", "starting_structure": "a measured one from the Crystallography Open Database", "before_relaxation": {"space_group": "R-3c", "cell": {"a": 5.036, "c": 13.747}, "sites": [["Fe", "12c", 0, 0, 0.1448], ["O", "18e", 0.3061, 0, 0.25]]}}, "measured": ["Measured at an unlisted temperature: a = 5.036 Å and c = 13.747 Å (Maslen et al., Acta Crystallographica B, 1994; COD 2101167). The relaxed volume is 0.8% smaller. In the measured cell, the relaxed fractional coordinates put every atom within 0.02 Å of its measured place."], "notes_on_the_results": {"notes": ["Relaxed Fe₂O₃: space group R-3c, 10 atoms in the primitive cell, 9.98 Å³ per atom, 5.31 g/cm³", "Neighbours: Fe has 6 O (3 at 1.92 and 3 at 2.13 Å) [FeO₆ octahedron, uneven bonds, angles 78 to 102°]. O has 4 Fe (2 at 1.92 and 2 at 2.13 Å). The shortest Fe–Fe distance is 2.93 Å.", "Formation energy: −1.209 eV per atom, from ferromagnetic bcc Fe (space group Im-3m) and O₂ molecules.", "Magnetism: undecided, since the states that were compared may fill their orbitals differently. The results here are for the one that ends lowest, which is antiferromagnetic, with no net moment. Spins are opposed in all of the Fe–Fe pairs at 2.93 Å and in none at 2.96 Å. The moments within atomic spheres, whose radii are about 0.4 of each atom's shortest bond and so grow with it, are Fe ±3.35 μB.", "This is the lowest state found from 28 collinear starts. On one structure close to the final one, rougher runs with fewer k-points give the states these energies in meV per Fe, by the share of Fe–Fe pairs that are opposed: this order (all at 2.93 Å, none at 2.96 Å and all at 3.69 Å), −524; none at 2.93 Å, half at 2.96 Å and half at 3.69 Å, −399; all at 2.93 Å, all at 2.96 Å and none at 3.69 Å, −309; none at 2.93 Å, all at 2.96 Å and all at 3.69 Å, −279; parallel, 0. With each relaxed and with the full k-points, this state lies 232 meV per Fe below parallel spins. The list leaves out further states, from −133 up. In the list, the states at −279 and 0 are metals.", "The starting symmetry leaves electrons in a partly filled degenerate level, which this order's lower symmetry splits. Parallel spins weren't found with it split alike, so the difference between the two isn't a coupling of spins alone, and isn't counted as one.", "Band gap (revPBE+D3): 0.62 eV, indirect, from a point near k = (0.13, 0.46, 0.13) to a point near k = (0.46, 0, 0.95). At their nearest, the two edges' k-points lie 0.19 Å⁻¹ apart. The least direct gap is 0.63 eV, at a point near k = (0.11, 0.47, 0.14). Here k is in the reciprocal axes of the conventional cell."]}, "run_times": {"this_calculation": ["revPBE+D3 single point, 33 runs: from 4 s (10 atoms, 108 k-points, spin-polarised) to 31 s (10 atoms, 11×11×11 k-mesh, spin-polarised) on 4 vCPUs (Intel Xeon), summing to 6.9 min.", "revPBE+D3 single point (40 atoms, 64 k-points, spin-polarised, light settings): 19 s on 16 vCPUs (Intel Xeon).", "revPBE+D3 relaxation, 7 runs (spin-polarised): from 7 s (10 atoms, 6×6×6 k-mesh, 7 steps) to 1.7 min (40 atoms, 126 k-points, 8 steps) on 16 vCPUs (Intel Xeon), summing to 3.2 min.", "revPBE+D3 single point with band energies, 2 runs (10 atoms, 432 k-points, spin-polarised): 7 s (bands at 105 k-points) and 15 s (bands at 250 k-points) on 16 vCPUs (Intel Xeon).", "revPBE+D3 single point with band energies (10 atoms, 432 k-points, bands at 60 k-points, spin-polarised): 20 s on 4 vCPUs (Intel Xeon).", "s-dftd3, D3 dispersion energies at several volumes (10 atoms): 1 s on 4 vCPUs (AMD EPYC).", "Together these used 91 vCPU-minutes."]}}